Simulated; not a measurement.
{"formula": "Y2Ir4SnGe3", "space_group": "P-4m2", "property": "Mössbauer parameters", "of": {"nucleus": "119Sn"}, "method": {"name": "r²SCAN", "program": "dft", "known_error": "In our tests its isomer shifts missed 27 measured ones by 0.12 mm/s on average, and its splittings were typically a quarter off, and too large for tin(II)."}, "notes": ["The parameters are for atoms at rest. Velocities are for the γ ray of 23.87 keV. The splitting has the sign of eQVzz, for the excited level's tabulated quadrupole moment Q of −132 mb (Stone, IAEA, INDC(NDS)-0833, 2021).", "The isomer shift is against CaSnO₃ or SnO₂, from the density at the nucleus by a straight line that is fitted to the measured shifts of 27 sites. How well it ranks similar crystals hasn't been tested.", "Spin–orbit coupling is left out, which can move the gradients at and beside Ir and Sn. In our tests it moved some heavy elements' by next to nothing, and Bi's in Bi₂Se₃ by over half."], "structure": {"cell": {"a": 4.188, "c": 10.516}, "sites": [["Y", "2g", 0, 0.5, 0.2402], ["Ir", "1a", 0, 0, 0], ["Ir", "1b", 0.5, 0.5, 0], ["Ir", "2g", 0, 0.5, 0.645], ["Sn", "1c", 0.5, 0.5, 0.5], ["Ge", "1d", 0, 0, 0.5], ["Ge", "2g", 0, 0.5, 0.8727]], "relaxed_in": "r²SCAN", "starting_structure": "a calculated one from the Alexandria database"}, "values": {"sites": {"Sn": {"isomer_shift_mm_per_s": 1.43, "quadrupole_splitting_mm_per_s": 0.81, "Vzz_1e21_V_per_m2": -9.78, "asymmetry": 0, "Vzz_axis": "along c"}}}, "ground_state": {"method": "r²SCAN", "program": "dft", "energy_above_hull_meV_per_atom": 80, "magnetic_order": "none"}, "notes_on_the_results": {"notes": ["By Löwdin's projections, Sn's valence shell holds 1.28 s and 2.73 p electrons, of which the p orbital along the axis of Vzz holds 1.03 electrons, and the two across it 0.85 each on average. These counts move charge from anions to cations, so they compare only between sites with like neighbours, and to about 0.03 electron. In our tests an imbalance of under 0.2 electron followed the gradient poorly. In a few test crystals an s electron was worth about +3.6 mm/s of shift, and a p electron −0.4."]}, "run_times": {"this_property": ["r²SCAN single point with electric field gradients (10 atoms, 2,250 k-points): 24 s on 16 vCPUs (AMD EPYC).", "r²SCAN single point with electric field gradients (10 atoms, 968 k-points): 38 s on 4 vCPUs (AMD EPYC).", "r²SCAN single point (10 atoms, 486 k-points): 38 s on 4 vCPUs (AMD EPYC).", "Together these used 11 vCPU-minutes."]}}